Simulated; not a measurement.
{"step": "H in the O vacancy → the vacancy + H on a nearby anion, in a cell of charge +1", "site": "a vacancy of O", "place": "1.4 Å into the amorphous Al₂O₃ from interface 1, the upper (001) face of Si under Al₂O₃", "stack": "Al₂O₃ on Si(001)", "series": ["the reactions of one O vacancy (at O112, a vacancy of O) in a stack of Al₂O₃ on Si(001), by the reagent", "the step H in the O vacancy → the vacancy + H on a nearby anion, in a cell of charge +1, at the O vacancy of amorphous Al₂O₃ in a stack of Al₂O₃ on Si(001), by its depth at interface 1, the upper (001) face of Si under Al₂O₃"], "model": "The clean cell has 255 atoms and is 10.9 × 10.9 Å in the plane. It repeats 17 Å of Si and 15 Å of amorphous Al₂O₃, with no vacuum. The cell is a periodic stack of 17 Å of Si(001), at its own r²SCAN lattice in the plane, and 15 Å of amorphous Al₂O₃, of about 3.2 g/cm³. The channel's two faces have 24 Si–O and 4 Si–H bonds, and 2 Si–Si between their own atoms. The film has just enough oxygen to close every shell. The learned potentials NEP89 and PET-MAD melted the film and cooled it over about 110 ps, with restraints that kept the faces' chosen bonds, the layers and a small dipole, and kept it from crystallising. It was chosen from several such quenches for a clean gap and a weak field in the channel, in r²SCAN. r²SCAN made and undid 12 defects in it, to let it settle, and relaxed its atoms and its period. A real interface has many local structures, and this is only one model. The disorder of so small a cell leaves a built-in field of about 0.7 V/nm in the film, in HSE06, which shifts its levels with depth.", "method": "Plane-wave PAW DFT in our DFT code, with waves that fade out about a cutoff of 510 eV and end at 561, the one k-point (¼, ¼, ¼) and 0.01 eV of Gaussian smearing. A model of springs sketched routes for this step, with its possible partners and the sides from which they meet. A learned potential followed those, and proposed 4 routes. The meta-GGA r²SCAN took a single point at each one's top, and relaxed the ends of the lowest 2, with all atoms free in a fixed lattice. It ran a climbing-image nudged elastic band of five inner images on 1 of them. The screened hybrid HSE06 then relaxed that route's ends and band again. The values in the double range-separated hybrid HISS are single points on HSE06's structures. A charge's periodic images are removed by this study's own solution of Komsa and Pasquarello's model for layered dielectrics. A band edge is the bulk's in the same functional, lined up by the potential in its layer. Every functional's start, top and end were solved with a search for lower electronic states. This is one step at one site of one model, and another mechanism can be lower. The energies have no vibrations, tunnelling or temperature.", "known_errors": "Against 10 measured activation energies of H₂'s reaction with dangling bonds and of the H's loss, with zero-point terms, HSE06 was 0.35 eV off on average (16% of their size). That missed our marks, but beat predicting no change between like cases. The others' mean misses were: HISS 0.36 eV (17%), r²SCAN 0.39 eV (18%). At the Si and Ge of a channel, its barriers counted from H₂ in the gas were on average 0.33 eV too low (21%), and its energies to free an H atom 0.48 eV too high (18%). Some of the measured barriers count from H₂ dissolved in the oxide, which could move that first error by 0.1 eV (6%) either way. Those are all in Si, SiGe, SiC or SiO₂, and no other material's, passivant's or step's energy was checked. In 162 cases drawn at random, a wider search from another seed found a top over 0.1 eV lower in r²SCAN for 11, by up to 1.05 eV (65% of its barrier). In 124 cases, VASP's r²SCAN barrier on the same structures differed by 0.01 eV on average (0.9%).", "notes": ["The two paths differ in whether O113–Al161 and O188–Al218 change, so some of the functionals' spread may come from that."], "conventions": "The reaction energy is the end's less the start's. Each is this route's own local minimum, with the reactants or the products side by side, and their lowest form can lie well under it. Atoms keep their numbers in the clean stack, but for added ones and the site's own H, which follow those, and z runs across the layers. Each near atom is given in one periodic image, so a bond may cross the cell's edge. An IAO charge is an atom's charge in our DFT code's intrinsic atomic orbitals. This thin cell's gap is wider than the bulk's, so it can hold a carrier on atoms that it would leave in a thick layer.", "bonds_in_HSE06": {"broken": ["Si101–H256", "O113–Al161", "Al170–O251", "Al199–O234", "Al202–O234"], "formed": ["O106–Al170", "Al154–O246", "O171–Al187", "Al175–O251", "O234–Al249", "O234–H256"]}, "barrier_eV": {"HSE06": 2.45, "HISS": 2.65, "r²SCAN": 2.49}, "reverse_barrier_eV": {"HSE06": 0.08, "HISS": 0.04, "r²SCAN": 0.08}, "reaction_energy_eV": {"HSE06": 2.37, "HISS": 2.61, "r²SCAN": 2.41}, "agreement_of_the_functionals": {"spread_of_the_barrier": "0.20 eV, or 8% of HSE06's barrier", "all_give_the_reaction_energy_one_sign": true}, "paths": {"HSE06": {"distance_along_it_angstrom": [0.0, 1.52, 2.87, 4.14, 5.5, 7.13, 8.07], "uncorrected_energy_eV": [0.0, 0.17, 0.47, 1.38, 1.86, 2.45, 2.36], "lengths_angstrom": {"Si101–H256": [1.47, 1.48, 1.48, 2.16, 2.47, 3.28, 3.78], "O106–Al170": [2.97, 2.37, 1.91, 1.9, 1.9, 1.89, 1.88], "O113–Al161": [1.94, 1.89, 2.08, 2.07, 2.31, 2.5, 2.38], "Al154–O246": [2.42, 2.12, 2.09, 2.08, 2.06, 2.06, 2.07], "Al170–O251": [1.8, 2.0, 2.86, 2.89, 2.83, 2.82, 2.81], "O171–Al187": [2.87, 2.16, 2.11, 2.11, 2.03, 1.96, 2.01], "Al175–O251": [2.58, 2.01, 1.8, 1.78, 1.85, 1.86, 1.88], "Al199–O234": [1.83, 1.81, 1.73, 1.86, 2.43, 2.83, 2.53], "Al202–O234": [1.82, 1.8, 1.76, 1.92, 2.8, 3.06, 2.86], "Al202–H256": [3.11, 2.98, 2.78, 2.4, 2.83, 2.41, 2.54], "O234–Al249": [3.05, 2.86, 3.0, 2.77, 1.97, 1.83, 1.88], "O234–H256": [2.42, 2.51, 1.87, 1.0, 0.98, 0.95, 0.96]}}, "r²SCAN": {"distance_along_it_angstrom": [0.0, 1.56, 2.84, 3.99, 5.46, 6.98, 7.98], "uncorrected_energy_eV": [0.0, 0.12, 0.32, 1.39, 1.94, 2.49, 2.41], "lengths_angstrom": {"Si101–H256": [1.47, 1.48, 1.47, 2.12, 2.48, 3.31, 3.82], "O106–Al170": [2.91, 2.27, 1.91, 1.89, 1.89, 1.89, 1.88], "Al154–O246": [2.48, 2.15, 2.11, 2.1, 2.08, 2.08, 2.09], "Al170–O251": [1.81, 2.06, 2.85, 2.89, 2.82, 2.82, 2.8], "O171–Al187": [2.86, 2.14, 2.12, 2.1, 2.01, 1.95, 2.01], "Al175–O251": [2.54, 1.98, 1.81, 1.79, 1.86, 1.86, 1.87], "O188–Al218": [2.64, 2.24, 2.27, 2.25, 2.24, 2.23, 2.24], "Al199–O234": [1.84, 1.82, 1.76, 1.87, 2.52, 2.84, 2.52], "Al202–O234": [1.81, 1.79, 1.77, 1.92, 2.81, 3.03, 2.81], "Al202–H256": [3.1, 2.96, 2.8, 2.39, 2.76, 2.39, 2.51], "O234–Al249": [3.04, 2.88, 2.83, 2.76, 1.94, 1.83, 1.89], "O234–H256": [2.42, 2.52, 2.02, 1.02, 0.98, 0.96, 0.97]}}}, "hydrogen's_vibrations_in_r²SCAN": {"moving_atoms_with_all_others_held": ["H256"], "harmonic_modes_per_cm": {"start": [603, 805, 2251], "top": ["319i", 1052, 3656], "end": [855, 879, 3506]}, "zero_point_energy_to_add_eV": {"barrier": {"H": 0.065, "D": 0.046}, "reverse_barrier": {"H": -0.033, "D": -0.023}, "reaction_energy": {"H": 0.098, "D": 0.069}}}, "rates": {"about": "Estimates as (kT/h) exp(−barrier/kT), with any zero-point term above, and with no entropy or tunnelling. They are for atoms that already lie as at that end, so the supply of a reactant isn't in them. A barrier under 0.15 eV has none, nor has a path with no top between its ends, or an end that is held or that lies over a dip. The isotope ratio is from the harmonic partition functions of the modes above. An error of 0.1 eV is a factor of 18 at 125 °C, and of 6 at 400 °C.", "forward at 125 °C": {"log10_per_second": {"HSE06": -18.9, "HISS": -21.4, "r²SCAN": -19.4}, "spread_in_decades": 2.5, "rate_over_that_with_D_for_every_moving_H": 0.7}, "forward at 400 °C": {"log10_per_second": {"HSE06": -5.7, "HISS": -7.2, "r²SCAN": -6.0}, "spread_in_decades": 1.5, "rate_over_that_with_D_for_every_moving_H": 0.9}}, "electrons_in_HSE06": {"gap of Si, eV": 1.13, "start": {"iao_charges": {"H256": -0.09, "Si101": 0.61, "Al199": 1.37, "Al202": 1.33, "O234": -0.89}}, "top": {"iao_charges": {"H256": 0.36, "Si101": 0.24, "Al199": 1.29, "Al202": 1.29, "O234": -0.75}}, "end": {"iao_charges": {"H256": 0.36, "Si101": 0.28, "Al199": 1.24, "Al202": 1.31, "O234": -0.75}}}, "ends_in_HSE06": {"start": [{"atom": "H256", "bonds_angstrom": {"Si101": 1.469}}, {"atom": "Si101", "bonds_angstrom": {"H256": 1.469, "O107": 1.738, "Si90": 2.326, "Si95": 2.327}, "bond_angles_degrees": [101.0, 105.9, 107.3, 111.2, 115.0, 115.5]}, {"atom": "Al199", "bonds_angstrom": {"O235": 1.742, "O166": 1.746, "O230": 1.769, "O234": 1.831}, "bond_angles_degrees": [87.5, 99.0, 105.2, 108.6, 112.0, 143.3]}, {"atom": "Al202", "bonds_angstrom": {"O183": 1.736, "O245": 1.786, "O234": 1.817, "O107": 1.905, "O113": 2.124}}, {"atom": "O234", "bonds_angstrom": {"Al202": 1.817, "Al199": 1.831, "Al175": 1.859}, "bond_angles_degrees": [88.0, 113.1, 150.2]}], "end": [{"atom": "H256", "bonds_angstrom": {"O234": 0.965}}, {"atom": "Si101", "bonds_angstrom": {"O107": 1.804, "Si90": 2.42, "Si95": 2.46}, "bond_angles_degrees": [93.4, 97.6, 102.5]}, {"atom": "Al199", "bonds_angstrom": {"O235": 1.717, "O230": 1.758, "O166": 1.773}, "bond_angles_degrees": [103.5, 104.5, 113.7]}, {"atom": "Al202", "bonds_angstrom": {"O183": 1.709, "O245": 1.746, "O113": 1.803, "O107": 1.814}, "bond_angles_degrees": [83.3, 100.2, 109.1, 112.5, 120.9, 121.9]}, {"atom": "O234", "bonds_angstrom": {"H256": 0.965, "Al249": 1.881, "Al175": 1.96}, "bond_angles_degrees": [107.1, 110.2, 112.9]}]}, "near_atoms_in_HSE06_angstrom": {"start": {"H256": [-1.66, -0.28, -2.51], "O234": [-0.43, -0.17, -0.43], "O166": [-1.48, 0.92, 1.97], "Al199": [-1.98, 0.3, 0.42], "O245": [2.13, 0.56, -0.48], "Al202": [0.56, 1.26, -0.97], "Al249": [2.43, -1.23, -0.53], "O183": [-0.17, 2.39, 0.12], "Al175": [-0.54, -1.82, 0.41], "Al157": [0.14, 0.18, 2.81], "O235": [-2.37, -1.4, 0.49], "O171": [-0.07, -1.44, 2.06], "O156": [1.59, -2.5, 0.54], "Si101": [-0.93, 0.29, -3.65], "O173": [0.81, 1.8, 2.68], "O107": [0.2, 1.32, -2.84], "O115": [2.04, -1.92, -2.08], "O225": [-1.13, -3.1, -0.71], "Al169": [3.27, 1.65, 0.43], "O230": [-3.48, 1.22, 0.23], "Al137": [-2.9, -2.45, -0.84], "O196": [2.39, 3.15, 0.81], "O113": [1.45, 3.03, -1.72], "Al161": [0.89, 3.89, -0.07], "O251": [-0.35, -4.16, 1.5], "O111": [-2.98, -2.21, -2.53], "Al187": [-1.75, -1.57, 4.39], "Si102": [1.26, 2.66, -3.3], "Al170": [-0.29, -4.55, -0.25], "O106": [0.35, -3.84, -3.06], "Si90": [-2.46, 1.53, -4.9], "Al154": [0.87, -3.08, 5.31], "O246": [0.65, -2.53, 7.66]}, "top, those over 0.1 Å from the start": {"H256": [0.0, 0.0, 0.0], "O234": [0.37, -0.87, 0.1], "O166": [-1.23, 0.79, 1.63], "Al199": [-2.24, 0.21, 0.34], "O245": [2.2, 0.73, -0.62], "Al202": [0.98, 1.8, -1.27], "Al249": [2.11, -1.17, -0.37], "O183": [0.02, 2.47, -0.02], "Al175": [-0.48, -2.39, 0.84], "Al157": [0.18, 0.13, 2.71], "O235": [-2.24, -1.48, 0.46], "O171": [-0.28, -1.65, 2.54], "O156": [1.58, -2.7, 0.85], "Si101": [-1.02, 0.33, -3.1], "O107": [0.34, 1.5, -2.94], "O115": [1.93, -2.1, -1.89], "O225": [-1.14, -3.25, -0.69], "Al169": [3.29, 1.75, 0.4], "O230": [-3.68, 1.15, 0.28], "Al137": [-2.81, -2.55, -0.84], "O196": [2.42, 3.26, 0.83], "O113": [1.75, 3.22, -2.03], "Al161": [0.83, 4.12, 0.11], "O251": [-0.43, -4.08, 1.62], "Al187": [-1.55, -1.6, 4.03], "Si102": [1.39, 2.77, -3.57], "Al170": [-0.19, -4.6, -1.14], "O106": [0.27, -4.03, -2.89], "Si90": [-2.42, 1.43, -4.73], "Al154": [0.87, -3.09, 5.42], "O246": [0.73, -2.51, 7.39]}, "end, those over 0.1 Å from the start": {"H256": [0.21, 0.03, 0.48], "O234": [0.3, -0.77, -0.05], "O166": [-1.13, 0.78, 1.61], "Al199": [-2.02, 0.23, 0.17], "O245": [2.25, 0.73, -0.59], "Al202": [0.97, 1.74, -1.23], "Al249": [2.12, -1.15, -0.37], "O183": [0.03, 2.46, 0.0], "Al175": [-0.47, -2.35, 0.82], "O235": [-2.21, -1.45, 0.45], "O171": [-0.23, -1.61, 2.52], "O156": [1.57, -2.63, 0.83], "Si101": [-1.07, 0.34, -3.06], "O107": [0.32, 1.47, -2.9], "O115": [1.92, -2.1, -1.88], "O225": [-1.12, -3.23, -0.7], "Al169": [3.34, 1.76, 0.42], "O230": [-3.53, 1.13, 0.21], "Al137": [-2.8, -2.53, -0.83], "O196": [2.45, 3.27, 0.8], "O113": [1.7, 3.21, -1.98], "Al161": [0.86, 4.11, 0.06], "O251": [-0.41, -4.05, 1.6], "Al187": [-1.55, -1.6, 4.03], "Si102": [1.35, 2.77, -3.53], "Al170": [-0.18, -4.59, -1.14], "O106": [0.25, -4.03, -2.89], "Si90": [-2.45, 1.43, -4.73], "O246": [0.73, -2.52, 7.39]}}, "other_routes_in_r²SCAN": ["Its end relaxed to the start's bonds, or most of the way."], "run_times": ["r²SCAN relaxation in our DFT code (255 atoms): 63 s on 16 vCPUs (AMD EPYC).", "r²SCAN single point with a search for lower states in our DFT code (255 atoms): 123 s on 16 vCPUs (AMD EPYC).", "sketches of the reaction's routes from a model of springs: 4 s on 2 vCPUs (AMD EPYC).", "searches for saddles and their ends with a learned potential, and not DFT (255 atoms): 55 s on one shared H100.", "r²SCAN single point in our DFT code, 4 runs (255 atoms): 49 to 109 s each on 16 vCPUs (AMD EPYC 9755, Intel Xeon 6975P-C, Intel Xeon Platinum 8259CL).", "r²SCAN relaxation of a reaction's end in our DFT code, 4 runs (255 atoms): 201 to 304 s each on 16 vCPUs (AMD EPYC, Intel Xeon).", "r²SCAN elastic band in our DFT code (255 atoms): 1,095 s on 16 vCPUs (Intel Xeon 6975P-C).", "r²SCAN single point with a search for lower states in our DFT code, 3 runs (255 atoms): 11 to 15 s each on one H100.", "HSE06 relaxation in our DFT code (255 atoms): 289 s on 16 vCPUs (AMD EPYC).", "HSE06 single point with a search for lower states in our DFT code (255 atoms): 433 s on 32 vCPUs (AMD EPYC).", "HSE06 relaxation of a reaction's end in our DFT code, 2 runs (255 atoms): 13 to 14 s each on one H100.", "HSE06 elastic band in our DFT code (255 atoms): 94 s on one H100.", "HSE06 single point with a search for lower states in our DFT code, 3 runs (255 atoms): 32 s each on one H100.", "HISS single point with a search for lower states in our DFT code, 3 runs (255 atoms): 47 to 48 s each on one H100.", "HISS single point with a search for lower states in our DFT code (255 atoms): 512 s on 32 vCPUs (AMD EPYC).", "r²SCAN displacements of hydrogen in our DFT code, 3 runs (255 atoms): 155 to 415 s each on 16 vCPUs (AMD EPYC, Intel Xeon)."]}